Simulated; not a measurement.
{"formula": "MnWO4", "space_group": "P2/c", "property": "relaxed structure and ground state", "method": {"name": "MS2", "program": "VASP 6.6.1", "in_general": "The crystal is relaxed with density functional theory in VASP, a plane-wave PAW code, using MS2, a meta-GGA functional, with spin. DFT starts from a learned potential's guess (PET-MAD or PET-OMat) where that lies near the starting structure, and from the starting structure too where the guess goes far. A few collinear magnetic orders are tried wherever a moment survives, and the relaxation keeps the starting symmetry unless such an order lowers it. All this is at 0 K, for perfectly ordered crystals, without zero-point energy, spin–orbit coupling, a Hubbard U or long-range dispersion forces. VASP gives the energies, forces and stresses, and our own optimiser moves the atoms and the cell, with the stress corrected for the finite cutoff. In our tests, runs on one structure settled in states up to 0.17 eV per atom apart, and volumes were up to 8% too small."}, "values": {"volume_Å3_per_atom": 11.33, "density_g_per_cm3": 7.39, "formation_energy_eV_per_atom": -2.055, "band_gap_eV": 1.57, "least_direct_gap_eV": 1.64, "magnetic_order": "antiferromagnetic", "net_spin_moment_μB_per_formula_unit": 0.0, "largest_atomic_spin_moment_μB": 4.02}, "structure": {"cell": {"a": 4.765, "b": 5.735, "c": 4.978, "beta": 91.22}, "sites": [["Mn", "2e", 0, 0.1786, 0.25], ["W", "2f", 0.5, 0.6783, 0.25], ["O", "4g", 0.2445, 0.1252, 0.6022], ["O", "4g", 0.2862, 0.3954, 0.0601]], "relaxed_in": "MS2", "starting_structure": "a measured one from the Crystallography Open Database", "before_relaxation": {"space_group": "P2/c", "cell": {"a": 4.828, "b": 5.761, "c": 4.997, "beta": 91.14}, "sites": [["Mn", "2e", 0, 0.1849, 0.25], ["W", "2f", 0.5, 0.68, 0.25], ["O", "4g", 0.25, 0.125, 0.608], ["O", "4g", 0.289, 0.398, 0.059]]}}, "measured": ["Measured at an unlisted temperature: a = 4.828 Å, b = 5.761 Å, c = 4.997 Å and β = 91.14° (Zeitschrift für Kristallographie 207, 193, 1993; COD 9013908). The relaxed volume is 2.1% smaller. In the measured cell, the relaxed fractional coordinates put every atom within 0.04 Å of its measured place."], "notes_on_the_results": {"notes": ["Relaxed MnWO₄: space group P2/c, 12 atoms in the primitive cell, 11.33 Å³ per atom, 7.39 g/cm³", "Neighbours: Mn has 6 O (2 at 2.09, 2 at 2.11 and 2 at 2.23 Å) [MnO₆ octahedron, angles 77 to 107°]. W has 6 O (2 at 1.80, 2 at 1.91 and 2 at 2.13 Å) [WO₆ octahedron, uneven bonds, angles 74 to 103°]. O1 has 1 W at 1.80 Å and 2 Mn at 2.11 and 2.23 Å. O2 has 2 W at 1.91 and 2.13 Å and 1 Mn at 2.09 Å. The shortest W–W distance is 3.22 Å, Mn–Mn 3.22 Å and Mn–W 3.51 Å.", "Formation energy: −2.055 eV per atom, from antiferromagnetic distorted δ-Mn (space group I4/mmm, not its usual form), bcc W (space group Im-3m) and O₂ molecules.", "Magnetism: antiferromagnetic, with no net moment. Spins are parallel out to 4.45 Å, and opposed in all of the Mn–Mn pairs at 4.77 Å and in none at 4.98 Å. The spins form alternating (100) layers, 4.8 Å apart. The moments within atomic spheres, whose radii are about 0.4 of each atom's shortest bond and so grow with it, are Mn ±4.02 μB.", "This is the lowest state found from 14 collinear starts. On the structure relaxed from parallel spins, rougher runs with fewer k-points give the states these energies in meV per Mn, by the share of Mn–Mn pairs that are opposed: this order (none at 3.23 Å, all at 4.77 Å, all at 5.72 Å and none at 5.74 Å), −32; half at 3.23 Å, half at 4.77 Å, all at 5.72 Å and none at 5.74 Å, −29; half at 3.23 Å, none at 4.77 Å, half at 5.72 Å and all at 5.74 Å, −28; all at 3.23 Å, none at 4.77 Å, all at 5.72 Å and none at 5.74 Å, −26; parallel, 0. With each relaxed and with the full k-points, this state lies 30 meV per Mn below parallel spins. The list leaves out further states, from −26 up.", "Band gap (MS2): 1.57 eV, indirect. The least direct gap is 1.64 eV. That is in the zone of the magnetic cell, which is twice as large as the crystal's primitive cell and folds its bands."]}, "run_times": {"this_calculation": ["VASP, MS2 single point, 13 runs (spin-polarised, light settings): from 5.2 min (12 atoms, 36 k-points) to 19 min (24 atoms, 18 k-points) on 4 vCPUs (AMD EPYC), summing to 2.3 h.", "VASP, MS2 single point, 8 runs (spin-polarised): from 4.9 min (24 atoms, 16 k-points, light settings) to 19 min (24 atoms, 72 k-points) on 16 vCPUs, summing to 83 min.", "The learned potential PET-OMat, finite-difference Hessian to precondition DFT's relaxation, 2 runs: 9 s (12 atoms) and 9 s (24 atoms) on 4 vCPUs (Intel Xeon).", "VASP, MS2 relaxation, 2 runs (spin-polarised): 12 min (12 atoms, 36 k-points, 6 steps) and 41 min (24 atoms, 16 k-points, 7 steps) on 16 vCPUs (Intel Xeon).", "VASP, MS2 single point with band energies (24 atoms, 72 k-points, bands at 160 k-points, spin-polarised): 75 min on 16 vCPUs (AMD EPYC).", "Together these used 65 vCPU-hours."]}}